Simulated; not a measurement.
{"formula": "AgAlTeSe", "space_group": "I2_12_12_1", "property": "surface energy and band edges", "of": {"face": "(1 1 0)", "terminations": ["AgAlTe2, with Se at 2.01 Å beneath it as cut", "Se, with AgAl at 0.18 Å beneath it as cut"]}, "method": {"name": "r²SCAN+rVV10 on a slab, with HSE06 for the band edges that are marked so", "program": "dft", "known_error": "In our tests on ten faces, ionisation energies were on average 0.4 eV off in HSE06 and 0.8 in r²SCAN, and up to 1.1 and 1.7 too low (MgO), and seven faces' affinities 0.3 and 0.4 eV off on average, and up to 0.9 and 1.2; the surface energy is untested."}, "notes": ["The cut breaks 2.0 Ag–Se (2.69 Å), 2.0 Ag–Te (2.76 Å), 2.0 Al–Se (2.41 Å) and 2.0 Al–Te (2.60 Å) bonds per nm², for the two new faces together.", "The slab's two sides differ, so its energy and stress are their means, and any pair of numbers is in the order of the terminations.", "The slab is bare and stoichiometric. A learned potential (PET-OMat) chose its cut and starting positions, from which r²SCAN+rVV10 relaxed it, with its middle held. A reconstruction may have been missed.", "The remaining notes are on the crystal's structure and ground state.", "r²SCAN+rVV10 puts Cu's and Ag's filled d levels too high, so such a compound's gap is typically 0.6 to 1.1 eV too narrow, and can close.", "With spin–orbit coupling a gap in r²SCAN+rVV10 is usually too narrow, so it needn't be nearer the real one than the gap without."], "structure": {"cell": {"a": 6.078, "b": 6.281, "c": 11.382}, "sites": [["Ag", "4c", 0, 0.25, 0.1107], ["Al", "4c", 0, 0.25, 0.6164], ["Te", "4a", 0.7328, 0, 0.25], ["Se", "4b", 0.25, 0.9593, 0]], "relaxed_in": "r²SCAN+rVV10", "starting_structure": "a calculated one, made by putting other elements into a structure from the Materials Project or the Crystallography Open Database and relaxing it with the learned potential PET-OMat", "slab": {"atoms": 40, "thickness_A": 21.8, "surface_cell": {"a": 7.18, "b": 7.18, "gamma": 105.0}}}, "values": {"mean_surface_energy_J_per_m2": 0.47, "ionisation_energy_eV": [5.72, 5.77], "electron_affinity_eV": [4.14, 4.18], "ionisation_energy_hse06_eV": [6.06, 6.08], "electron_affinity_hse06_eV": [3.99, 4.01], "mean_tensile_surface_stress_averaged_over_directions_N_per_m": 0.7, "outer_atoms_move_out_from_slab_middle_A": [{"Te": {"least": 0.09, "greatest": 0.59}, "Al": -0.69, "Ag": -0.7}, {"Se": 0.32}]}, "ground_state": {"method": "r²SCAN+rVV10", "program": "dft", "energy_above_hull_meV_per_atom": 27, "magnetic_order": "none"}, "notes_on_the_results": {"notes": ["Relaxing forms new Ag–Ag bonds of 3.01 Å.", "The values leave out spin–orbit coupling, which takes the crystal's gap from 1.59 to 1.45 eV, and can move both band edges."]}, "run_times": {"this_property": ["The learned potential PET-OMat, first guess at the structure, which DFT may not use (8 atoms): 8 s on 4 vCPUs (AMD EPYC).", "The learned potential PET-OMat, screening and relaxations of candidate slabs, 3 runs (at most 128 atoms): from 56 s (1 face) to 4.3 min (14 faces) on 16 vCPUs, summing to 6.6 min.", "r²SCAN+rVV10 single point, 9 runs (cell with vacuum): from 20 s (24 atoms, 9 k-points) to 34 s (32 atoms, 12 k-points) on 16 vCPUs (AMD EPYC), summing to 4.0 min.", "r²SCAN+rVV10 single point, 6 runs: from 13 s (8 atoms, 54 k-points) to 30 s (24 atoms, 4 k-points, cell with vacuum) on 4 vCPUs (AMD EPYC), summing to 2.2 min.", "r²SCAN+rVV10 relaxation in a fixed cell, 6 runs (9 k-points, cell with vacuum): from 33 s (24 atoms, 5 steps) to 58 s (40 atoms, 5 steps) on 16 vCPUs (AMD EPYC), summing to 4.1 min.", "r²SCAN+rVV10 single point with band energies, 3 runs (bands at 20 k-points, cell with vacuum): from 55 s (32 atoms, 12 k-points) to 68 s (40 atoms, 9 k-points) on 16 vCPUs (AMD EPYC), summing to 3.0 min.", "r²SCAN+rVV10 single point with band energies, 2 runs (8 atoms, bands at 1 k-point): 10 s (48 k-points) and 12 s (32 k-points) on 4 vCPUs (AMD EPYC).", "HSE06 single point with band energies (8 atoms, 48 k-points, bands at 3 k-points): 38 s on 16 vCPUs (AMD EPYC).", "HSE06 single point, 3 runs (24 atoms, 4 k-points, cell with vacuum): 5.2 to 6.2 min each on 16 vCPUs (AMD EPYC), summing to 18 min.", "Together these used 9.8 vCPU-hours.", "These runs were for 3 cuts of its faces together."]}}